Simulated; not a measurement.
{"formula": "GeF4", "space_group": "I-43m", "property": "spin–orbit splittings at the band edges", "method": {"name": "r²SCAN with spin–orbit coupling", "program": "dft", "known_error": "In our tests on 11 semiconductors with no atom heavier than tellurium, r²SCAN's split-off energies were typically 5% under the measured ones (in Carrier and Wei, arXiv:cond-mat/0403409), while its gaps are usually too narrow, and its spin splittings have had only one test against measurement (Sakano et al., arXiv:1205.3005)."}, "notes": ["The bands, and so the gap, were made self-consistent with spin–orbit coupling, with no atom moved.", "The remaining notes are on the crystal's structure and ground state.", "A real form can lie above another if it is made at high pressure or temperature. DFT can also misrank two forms, as r²SCAN puts rutile above anatase, and hcp Co above bcc.", "In a crystal of molecules, the gap in r²SCAN+rVV10 was typically 35 to 45% narrower than by G₀W₀ in our tests."], "values": {"r²SCAN_gap_without_the_coupling_eV": 6.37, "r²SCAN_gap_with_the_coupling_eV": 6.36, "valence_top_at": "H", "conduction_bottom_at": "Γ", "valence_split_off_energy_eV": 0.033, "valence_spin_splitting_meV": 0, "conduction_spin_splitting_meV": 0, "conduction_spin_splitting_coefficient_α_eV_Å": "under 0.05"}, "structure": {"cell": {"a": 5.271}, "sites": [["Ge", "2a", 0, 0, 0], ["F", "8c", 0.1852, 0.1852, 0.1852]], "relaxed_in": "r²SCAN+rVV10", "starting_structure": "a measured one from the Crystallography Open Database"}, "ground_state": {"method": "r²SCAN+rVV10", "program": "dft", "energy_above_hull_meV_per_atom": 25, "magnetic_order": "none"}, "notes_on_the_results": {"notes": ["Without the coupling, the valence edge at H is a threefold level. With it, the edge there is fourfold, counting spins, and a twofold level lies 33 meV lower, which is the split-off energy.", "Without the coupling, the conduction edge isn't a threefold level that lies clear of the other bands, so it gets no split-off energy.", "Spins at the valence edge: the band's two branches lie within 1 meV of each other. At H the level is fourfold, or nearly, so no one linear coefficient describes it.", "Spins at the conduction edge: the band's two branches lie within 1 meV of each other. Near Γ they have no splitting that is linear in k, or one with a coefficient under 0.05 eV Å.", "The remaining notes are on the crystal's structure and ground state.", "Its volume ends 11% smaller than in the measured structure from which it began. The calculation leaves out thermal and zero-point expansion.", "The crystal lies 25 meV per atom above another structure of this formula, one from our own calculations in space group Cmce, whose strongest bonds, judged by their lengths, form layers."]}, "run_times": {"this_property": ["r²SCAN single point, 2 runs (5 atoms): 3 s (5×5×5 k-mesh) and 4 s (8×8×8 k-mesh) on 4 vCPUs (AMD EPYC).", "r²SCAN single point with band energies, 3 runs (5 atoms, 5×5×5 k-mesh): from 2 s (bands at 11 k-points) to 8 s (bands at 47 k-points) on 4 vCPUs (Intel Xeon), summing to 13 s.", "r²SCAN+SOC single point with band energies (5 atoms, 5×5×5 k-mesh, with a search for the band edges over many further k-points): 6 s on 4 vCPUs (AMD EPYC).", "Together these used 1.7 vCPU-minutes."]}}